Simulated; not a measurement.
{"formula": "Hf2Zn", "space_group": "I4/mcm", "property": "Bader charges", "method": {"name": "r²SCAN, with Bader's analysis of the density", "program": "our DFT code", "known_error": "In our tests on over 100 crystals, our DFT code's and VASP's mean charges of an element differed by 0.01 e in the median, and by about 0.3 e at most, in perchlorates, where our DFT code's match a calculation with all the electrons."}, "notes": ["A Bader charge is not an oxidation state: in a salt it's usually smaller, and in an alloy it also counts how the atoms share the space.", "Our own script averages the atoms' charges, and gives any maximum of the density on a bond between two like atoms of a non-metal or metalloid to those atoms.", "Electrons between the atoms, as in an electride, count as an atom's unless the density has a maximum there.", "The values leave out spin–orbit coupling."], "caution": "The crystal's structure or ground state is in some doubt; see the notes after the results.", "values": {"mean_charges_e": {"Hf": 0.66, "Zn": -1.21}, "mean_basin_volumes_Å3": {"Hf": 19.1, "Zn": 18.9}, "electrons_outside_the_atoms_per_formula_unit": 0.11}, "structure": {"cell": {"a": 6.921, "c": 4.817}, "sites": [["Hf", "8h", 0.1505, 0.6505, 0], ["Zn", "4a", 0, 0, 0.25]], "relaxed_in": "r²SCAN", "starting_structure": "a calculated one from the Alexandria database"}, "ground_state": {"method": "r²SCAN", "program": "our DFT code", "energy_above_hull_meV_per_atom": 45, "magnetic_order": "none"}, "notes_on_the_results": {"notes": ["The density has maxima away from the nuclei, whose 0.11 electrons per formula unit belong to no atom.", "The remaining notes are on the crystal's structure and ground state.", "The crystal lies 45 meV per atom above another structure of this formula, one from the Materials Project in space group I4/mmm."]}, "run_times": {"this_property": ["Our DFT code, r²SCAN single point with Bader charges (6 atoms, 720 k-points): 51 s on 4 vCPUs (Intel Xeon)."]}}